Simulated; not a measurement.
{"material": "amorphous SiO₂/largely crystalline HfO₂ with an oxide layer of 50% Nb and 50% Tl", "family": "dipole layers between amorphous silica and largely crystalline hafnia", "design": {"dopant": "Nb", "codopant": "Tl", "share": 50}, "added_cations_1e14_per_cm2": {"Nb": 3.63, "Tl": 3.63}, "method": "Learned potentials made this structure. NEP89 quenched the two films, and PET-MAD relaxed them, and then, with every mass set to 25 u, melted the middle of the stack at 5000 K, held it at 3200 K for 4.5 ps, cooled it to 1400 K in 9 ps and then to 100 K, and relaxed it. r²SCAN at 500 eV (PAW, Γ point, dipole correction) then relaxed it for up to 12 steps, towards 0.12 eV/Å. Atoms tagged 0 stayed where the potentials put them, and those tagged 2 moved as one body. The undoped stacks' and crystalline oxides' values were calculated beforehand in the DFT code, with the same PAW files. A threshold shift is the vacuum step of a blank, which is the same stack with a layer of HfO₂, less this stack's.", "check_against_measurements": "This method missed its check: for six elements, differences between mean shifts were 0.32 V off, where 0.25 was allowed and predicting no change gives 0.44. That supports a large change's direction, and not its size. The other quantities are unchecked. No measured shift was compared for Nb. No measured shift was compared for Tl.", "limits": "There is no silicon channel, gate metal or fixed charge, and the layer was put at the interface by hand. The potentials have no explicit long-range electrostatics. PET-MAD's energies favour large dipoles more than r²SCAN's do, so it probably exaggerates differences between layers. The slab's free faces can set its gap. The melt's height is fixed by an assumed volume for each oxide, which the added thickness mostly repeats.", "note": "This is one small glass. Its step scatters from glass to glass by 0.6 to 1.2 V, depending on the layer, so only the mean of many is a prediction. A state's shares are as the DFT code divides it among the atoms, and another division would give other shares.", "zero_of_the_shifts": "The blank only adds HfO₂ to HfO₂, which should shift nothing, yet its vacuum step lies 0.26 ± 0.05 V from that of the stack with no layer, for an unknown cause. So the zero of these shifts is unsure by about that much, and those from the blank were mostly more negative than the measured ones.", "threshold_shift_of_all_cells_V": {"mean": -0.577, "standard_error": 0.077, "cells": 125, "mean_from_the_stack_with_no_layer": -0.313}, "r2SCAN": {"vacuum_step_hafnia_less_silica_eV": -1.136, "slab_gap_eV": 3.539, "highest_filled_state_shares": {"O": 0.95, "Si": 0.0, "Hf": 0.05, "Nb": 0.0, "Tl": 0.0}, "lowest_empty_state_shares": {"O": 0.33, "Si": 0.01, "Hf": 0.01, "Nb": 0.64, "Tl": 0.02}, "threshold_shift_V": 0.388, "largest_force_left_eV_per_angstrom": 0.108, "dopants": {"Nb": {"effective_coordination_number": 4.29, "oxygen_bond_angstrom": 1.887, "share_of_its_oxygens_on_Si": 0.2, "share_of_its_oxygens_on_Hf": 0.47}, "Tl": {"effective_coordination_number": 3.26, "oxygen_bond_angstrom": 2.686, "share_of_its_oxygens_on_Si": 0.09, "share_of_its_oxygens_on_Hf": 0.64}}, "Si_O_Si_bridges": 46, "oxygens_on_one_Si": 4, "O_O_bonds": 0}, "structure_from_the_learned_potentials": {"cell_angstrom": [10.5, 10.5, 29.0], "elements": "O Si Si O Si Si O O O O O O O O Si Si O Si O O Si O Si O O O O O O O O O Si Si Si Si O Si O O O O O O O O O Si Si Si O O Si O Si Si Si O O Si O Si O O O O O O O O Si O O O O Hf O Hf Hf O O Hf O O Hf O O O O O O O O O Hf O O O O Hf Hf O Hf Hf Hf O O Hf O Hf O O Hf Hf Hf O Hf O Hf Hf O Hf O O O O O O O O O O O O Hf O O Hf O O Hf Hf O O Nb O O Nb O Nb O Nb Tl O O O O O Tl Tl O O O Tl", "tags": "00111101010010011110101010000111100000111001111110000100010111100000100121211221211121122222111212121221122221222221121211111112212111122221121211111111111111111111", "positions_angstrom": [[3.792, 8.636, 7.517], [7.759, 6.128, 5.784], [9.698, 1.038, 9.226], [4.58, 9.347, 12.098], [10.44, 8.745, 8.745], [0.857, 8.701, 11.738], [2.529, 9.743, 5.588], [4.016, 5.336, 9.709], [0.84, 8.974, 7.391], [9.628, 7.345, 8.836], [9.82, 1.981, 7.92], [0.315, 0.647, 5.9], [0.749, 8.805, 10.117], [5.934, 2.507, 5.494], [5.158, 8.145, 8.258], [4.764, 9.86, 10.545], [8.036, 3.433, 11.674], [3.187, 1.161, 8.93], [4.565, 1.686, 11.935], [5.305, 6.587, 7.876], [0.75, 1.212, 11.795], [7.894, 6.068, 7.395], [4.628, 5.348, 11.211], [7.062, 10.428, 5.448], [6.448, 2.989, 9.587], [6.581, 5.103, 5.336], [7.075, 1.338, 7.646], [5.059, 8.904, 5.211], [7.426, 7.683, 5.375], [5.109, 8.419, 9.828], [1.123, 10.23, 12.294], [5.999, 0.329, 10.073], [7.323, 4.124, 10.39], [0.003, 4.905, 5.923], [1.467, 10.311, 6.673], [2.9, 5.617, 5.717], [6.392, 8.9, 7.516], [5.436, 4.038, 5.801], [3.803, 4.138, 11.914], [4.465, 6.655, 12.159], [8.48, 1.37, 10.238], [0.161, 3.307, 5.77], [8.515, 2.015, 5.597], [6.243, 5.176, 11.016], [10.126, 8.034, 12.505], [0.523, 1.211, 10.168], [3.026, 2.485, 9.875], [8.37, 1.847, 11.808], [6.092, 1.526, 8.924], [7.073, 1.446, 6.027], [10.377, 5.223, 7.522], [4.625, 1.343, 8.225], [3.629, 8.592, 5.881], [8.503, 4.95, 9.579], [6.535, 8.962, 5.877], [9.963, 1.967, 6.3], [4.356, 5.309, 8.141], [1.916, 2.259, 12.197], [9.2, 5.596, 5.202], [3.333, 2.637, 11.484], [3.348, 10.399, 9.963], [3.689, 8.025, 12.591], [9.424, 10.012, 8.749], [1.372, 5.433, 5.249], [4.016, 4.548, 5.13], [2.956, 5.472, 7.342], [5.168, 4.098, 7.416], [2.117, 0.875, 7.746], [9.842, 1.662, 12.487], [3.246, 7.139, 5.309], [9.157, 5.873, 8.375], [7.265, 1.011, 12.612], [4.396, 7.483, 23.87], [2.596, 3.769, 18.437], [0.899, 10.297, 23.825], [6.173, 0.111, 19.728], [4.356, 9.179, 20.155], [0.898, 3.677, 22.335], [4.399, 8.929, 22.348], [9.556, 4.003, 18.206], [6.151, 5.092, 21.854], [2.655, 5.299, 19.747], [7.911, 6.492, 19.987], [7.91, 8.365, 16.386], [4.398, 3.676, 22.337], [9.514, 1.498, 18.084], [1.197, 2.584, 16.313], [6.15, 10.342, 21.864], [0.898, 5.042, 23.81], [7.896, 10.296, 23.824], [7.9, 5.044, 23.81], [2.649, 5.091, 21.854], [7.903, 3.953, 20.225], [1.096, 7.814, 16.277], [2.71, 0.04, 19.656], [7.896, 2.239, 23.866], [9.645, 6.756, 18.167], [7.896, 7.483, 23.869], [3.128, 1.19, 17.834], [6.147, 6.339, 23.44], [7.944, 7.966, 18.486], [4.396, 2.237, 23.868], [0.898, 8.93, 22.35], [0.73, 2.828, 18.383], [7.881, 2.685, 18.651], [2.649, 2.562, 22.053], [9.648, 7.816, 22.058], [7.898, 8.93, 22.349], [9.647, 10.342, 21.868], [6.185, 5.375, 19.743], [6.147, 7.816, 22.057], [2.648, 10.343, 21.866], [9.647, 6.337, 23.44], [9.646, 1.095, 23.449], [2.648, 6.338, 23.44], [0.974, 9.199, 20.157], [9.635, 5.374, 19.742], [0.898, 2.239, 23.865], [9.692, 0.101, 19.708], [6.148, 1.091, 23.447], [2.628, 9.166, 18.056], [0.874, 7.854, 18.502], [4.489, 8.206, 16.454], [6.232, 1.526, 18.209], [0.779, 3.941, 20.177], [4.431, 6.433, 20.028], [7.937, 1.23, 20.059], [9.647, 2.564, 22.055], [4.402, 10.295, 23.822], [3.296, 8.225, 14.161], [4.399, 5.042, 23.81], [6.146, 9.275, 18.217], [0.9, 6.451, 19.978], [1.014, 1.222, 19.632], [4.452, 7.86, 18.578], [9.649, 5.091, 21.853], [6.146, 2.563, 22.054], [7.897, 3.678, 22.336], [2.649, 7.817, 22.058], [4.47, 3.951, 20.184], [4.523, 2.731, 18.522], [2.648, 1.093, 23.448], [7.928, 9.215, 20.15], [0.898, 7.483, 23.869], [6.241, 8.798, 15.67], [6.351, 7.847, 14.195], [2.033, 10.414, 15.676], [2.873, 1.814, 16.032], [6.12, 0.055, 15.028], [2.635, 8.721, 15.908], [4.185, 3.066, 16.464], [5.564, 1.404, 13.631], [9.696, 0.307, 15.75], [6.081, 2.951, 14.216], [6.176, 6.771, 18.178], [3.756, 1.395, 14.408], [9.736, 9.263, 18.238], [2.705, 6.693, 18.222], [9.602, 6.816, 14.733], [5.455, 5.043, 15.516], [6.237, 4.016, 18.222], [2.267, 7.9, 11.87], [4.39, 1.214, 19.975], [7.752, 8.109, 11.732]]}, "structure_after_r2SCAN": {"cell_angstrom": [10.5, 10.5, 29.0], "elements": "O Si Si O Si Si O O O O O O O O Si Si O Si O O Si O Si O O O O O O O O O Si Si Si Si O Si O O O O O O O O O Si Si Si O O Si O Si Si Si O O Si O Si O O O O O O O O Si O O O O Hf O Hf Hf O O Hf O O Hf O O O O O O O O O Hf O O O O Hf Hf O Hf Hf Hf O O Hf O Hf O O Hf Hf Hf O Hf O Hf Hf O Hf O O O O O O O O O O O O Hf O O Hf O O Hf Hf O O Nb O O Nb O Nb O Nb Tl O O O O O Tl Tl O O O Tl", "tags": "00111101010010011110101010000111100000111001111110000100010111100000100121211221211121122222111212121221122221222221121211111112212111122221121211111111111111111111", "positions_angstrom": [[3.792, 8.636, 7.517], [7.759, 6.128, 5.784], [9.77, 1.038, 9.223], [4.692, 9.375, 12.084], [10.483, 8.723, 8.763], [0.967, 8.703, 11.724], [2.529, 9.743, 5.588], [4.03, 5.338, 9.71], [0.84, 8.974, 7.391], [9.64, 7.342, 8.841], [9.82, 1.981, 7.92], [0.315, 0.647, 5.9], [0.851, 8.756, 10.1], [5.934, 2.507, 5.494], [5.158, 8.145, 8.258], [4.811, 9.876, 10.527], [8.069, 3.423, 11.667], [3.191, 1.168, 8.935], [4.72, 1.704, 11.852], [5.305, 6.587, 7.876], [0.852, 1.228, 11.761], [7.894, 6.068, 7.395], [4.69, 5.347, 11.192], [7.062, 10.428, 5.448], [6.477, 2.978, 9.582], [6.581, 5.103, 5.336], [7.075, 1.338, 7.646], [5.059, 8.904, 5.211], [7.426, 7.683, 5.375], [5.106, 8.423, 9.821], [1.18, 10.239, 12.264], [6.053, 0.311, 10.027], [7.362, 4.108, 10.376], [0.003, 4.905, 5.923], [1.467, 10.311, 6.673], [2.9, 5.617, 5.717], [6.392, 8.9, 7.516], [5.436, 4.038, 5.801], [3.881, 4.138, 11.911], [4.576, 6.663, 12.126], [8.564, 1.406, 10.212], [0.161, 3.307, 5.77], [8.515, 2.015, 5.597], [6.292, 5.17, 10.974], [10.249, 8.027, 12.495], [0.615, 1.214, 10.135], [3.078, 2.509, 9.862], [8.486, 1.86, 11.775], [6.097, 1.53, 8.915], [7.073, 1.446, 6.027], [10.377, 5.223, 7.522], [4.625, 1.343, 8.225], [3.629, 8.592, 5.881], [8.542, 4.918, 9.561], [6.535, 8.962, 5.877], [9.963, 1.967, 6.3], [4.356, 5.309, 8.141], [2.048, 2.227, 12.186], [9.2, 5.596, 5.202], [3.45, 2.631, 11.464], [3.38, 10.421, 9.982], [3.836, 8.037, 12.574], [9.485, 10.003, 8.796], [1.372, 5.433, 5.249], [4.016, 4.548, 5.13], [2.956, 5.472, 7.342], [5.168, 4.098, 7.416], [2.117, 0.875, 7.746], [9.963, 1.738, 12.441], [3.246, 7.139, 5.309], [9.157, 5.873, 8.375], [7.429, 0.92, 12.529], [4.95, 7.531, 23.802], [3.142, 3.82, 18.374], [1.453, 10.345, 23.757], [6.706, 0.149, 19.663], [4.905, 9.225, 20.098], [1.452, 3.725, 22.267], [4.953, 8.977, 22.28], [10.102, 4.036, 18.154], [6.705, 5.14, 21.785], [3.199, 5.338, 19.68], [8.439, 6.535, 19.919], [8.388, 8.473, 16.323], [4.952, 3.724, 22.269], [10.069, 1.526, 18.048], [1.679, 2.685, 16.284], [6.704, 10.39, 21.795], [1.452, 5.091, 23.742], [8.45, 10.345, 23.756], [8.454, 5.092, 23.742], [3.203, 5.139, 21.786], [8.44, 3.994, 20.152], [1.539, 7.87, 16.28], [3.243, 0.088, 19.612], [8.45, 2.287, 23.798], [10.171, 6.799, 18.122], [8.45, 7.532, 23.801], [3.573, 1.24, 17.822], [6.701, 6.387, 23.372], [8.474, 8.004, 18.417], [4.95, 2.285, 23.8], [1.452, 8.979, 22.282], [1.27, 2.857, 18.351], [8.424, 2.71, 18.587], [3.203, 2.61, 21.985], [10.202, 7.864, 21.99], [8.452, 8.978, 22.281], [10.201, 10.391, 21.8], [6.725, 5.406, 19.667], [6.701, 7.864, 21.989], [3.202, 10.391, 21.798], [10.201, 6.386, 23.372], [10.2, 1.144, 23.381], [3.202, 6.387, 23.372], [1.505, 9.242, 20.103], [10.167, 5.41, 19.678], [1.452, 2.287, 23.797], [10.232, 0.145, 19.655], [6.702, 1.14, 23.379], [3.169, 9.198, 18.03], [1.4, 7.884, 18.477], [4.974, 8.216, 16.395], [6.772, 1.548, 18.149], [1.33, 3.988, 20.113], [4.976, 6.476, 19.968], [8.474, 1.276, 20.004], [10.201, 2.612, 21.986], [4.956, 10.343, 23.754], [3.606, 8.184, 14.167], [4.953, 5.091, 23.742], [6.654, 9.309, 18.146], [1.438, 6.485, 19.927], [1.544, 1.264, 19.623], [4.99, 7.894, 18.53], [10.203, 5.139, 21.785], [6.7, 2.612, 21.986], [8.451, 3.726, 22.268], [3.203, 7.865, 21.99], [5.024, 3.991, 20.105], [5.055, 2.753, 18.45], [3.202, 1.142, 23.38], [8.464, 9.258, 20.072], [1.452, 7.531, 23.801], [6.682, 8.862, 15.619], [6.826, 7.916, 14.141], [2.525, 10.45, 15.713], [3.306, 1.866, 16.005], [6.342, 0.091, 14.964], [3.091, 8.747, 15.932], [4.721, 3.037, 16.396], [5.78, 1.423, 13.537], [10.174, 0.15, 15.793], [6.345, 2.971, 14.053], [6.712, 6.801, 18.101], [3.981, 1.496, 14.297], [10.276, 9.311, 18.172], [3.239, 6.731, 18.159], [9.974, 6.847, 14.69], [6.054, 5.004, 15.545], [6.776, 4.043, 18.136], [2.386, 7.944, 11.911], [4.929, 1.257, 19.91], [7.878, 8.326, 11.715]]}, "run_times": ["melt and quench of 2 cells with the learned potential PET-MAD, 64 runs (164 atoms): 2,164 to 11,485 s each on 4 vCPUs (AMD EPYC, Intel Xeon).", "r²SCAN relaxation, 126 runs (164 atoms): 118 to 1,470 s each on 16 vCPUs (AMD EPYC, Intel Xeon).", "HSE06 single point, 4 runs (164 atoms): 446 to 1,003 s each on 16 vCPUs (AMD EPYC, Intel Xeon)."]}